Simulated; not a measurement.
{"formula": "VIrGe", "space_group": "F-43m", "property": "relaxed structure and formation energy", "method": {"name": "r²SCAN", "program": "dft", "known_error": "On alloys and other crystals with few anions or none in our tests, it missed measured formation enthalpies by 0.05 eV per atom and volumes by 1.5% on average. Its competing phases and elements may have used one too. Put on one zero, their energies agreed within 0.13 meV per atom in nine of ten, but about one magnetic run in fifty ended in another state."}, "notes": ["A learned potential took the relaxation's first steps, and DFT finished it. No distortion of lower symmetry was looked for, except any that an order of spins or orbitals brings, so the crystal may be unstable against one.", "The values with spin–orbit coupling rest on a further run, with no atom moved. All the others leave it out.", "The hull is built from a list of measured and predicted phases of these elements, in the same method. Most of those were relaxed by a learned potential and then loosely by DFT, which in a few left the potential's cell as it was.", "In our tests the cohesive energies of 22 transition metals missed by 0.4 eV per atom on average, and a compound carries its elements' errors in proportion.", "The formation energy is relative to bcc V, fcc Ir and diamond Ge.", "In an intermetallic compound, boride, carbide or silicide of a transition metal, the gap in r²SCAN can be too wide as well as too narrow."], "caution": "Some of these results are doubtful; see the notes after them.", "structure": {"cell": {"a": 5.797}, "sites": [["V", "4a", 0, 0, 0], ["Ir", "4c", 0.25, 0.25, 0.25], ["Ge", "4b", 0.5, 0.5, 0.5]], "relaxed_in": "r²SCAN", "before_relaxation": {"source": "a calculated one from the Alexandria database", "space_group": "F-43m", "cell": {"a": 5.839}, "sites": [["V", "4a", 0, 0, 0], ["Ir", "4c", 0.25, 0.25, 0.25], ["Ge", "4b", 0.5, 0.5, 0.5]]}}, "values": {"formation_energy_eV_per_atom": -0.561, "energy_above_hull_meV_per_atom": 0, "cohesive_energy_eV_per_atom": 5.79, "band_gap_eV": 0.55, "gap_is_direct": false, "least_direct_gap_eV": 1.35, "density_g_per_cm3": 10.77, "volume_Å3_per_atom": 16.23, "magnetic_order": "none", "formation_energy_with_spin_orbit_eV_per_atom": -0.556, "band_gap_with_spin_orbit_eV": 0.49, "least_direct_gap_with_spin_orbit_eV": 1.27, "dimensions_of_bonding": 3, "is_polar": false, "nearest_neighbours_Å": {"Ir–Ge": 2.51, "V–Ir": 2.51}, "neighbours": {"V": "4 Ir at 2.51 Å and 6 Ge at 2.90 Å", "Ir": "4 V at 2.51 Å and 4 Ge at 2.51 Å", "Ge": "4 Ir at 2.51 Å and 6 V at 2.90 Å"}, "lowest_mixture_of_other_formulas": [{"formula": "Ir4Ge5", "space_group": "P-4c2", "share_of_atoms": 0.405, "formation_energy_eV_per_atom": -0.355, "structure_is_from": "the Materials Project"}, {"formula": "VIr", "space_group": "Cmmm", "share_of_atoms": 0.306, "formation_energy_eV_per_atom": -0.605, "structure_is_from": "the Materials Project"}, {"formula": "V5Ge3", "space_group": "I4/mcm", "share_of_atoms": 0.288, "formation_energy_eV_per_atom": -0.422, "structure_is_from": "the Materials Project"}], "energy_above_that_mixture_meV_per_atom": -110}, "notes_on_the_results": {"notes": ["With a gap as narrow as this crystal's, r²SCAN can put the wrong valley lowest, as it does in Ge.", "Another structure of this formula, one built by analogy with a form of NbIrGe, in space group Pnma, lies 87 meV per atom above the crystal.", "The relaxed crystal is itself among the listed phases, one from Alexandria.", "No moments survive from a start with parallel spins.", "The band gap is indirect, from L to X. The least direct gap lies at a point near k = (0.87, 0.46, 0). Here k is in the reciprocal axes of the conventional cell."]}, "run_times": {"relaxation_and_ground_state": ["The learned potential PET-OMat, first guess at the structure, which DFT may not use (3 atoms): 12 s on 4 vCPUs (AMD EPYC).", "r²SCAN single point, 4 runs (3 atoms): from 4 s (1,024 k-points) to 6 s (6×6×6 k-mesh, spin-polarised) on 4 vCPUs (AMD EPYC), summing to 20 s.", "r²SCAN relaxation (3 atoms, 7×7×7 k-mesh, 4 steps): 4 s on 4 vCPUs (AMD EPYC).", "r²SCAN single point with band energies, 2 runs (3 atoms, 432 k-points): 6 s (bands at 45 k-points) and 7 s (bands at 98 k-points) on 4 vCPUs (AMD EPYC).", "r²SCAN+SOC single point with band energies (3 atoms, 6×6×6 k-mesh, bands at 10 k-points): 7 s on 4 vCPUs (AMD EPYC).", "Together these used 3.7 vCPU-minutes."]}}